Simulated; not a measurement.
{"formula": "Rb2Na2TeS", "space_group": "P4mm", "property": "spin–orbit splittings at the band edges", "method": {"name": "r²SCAN with spin–orbit coupling", "program": "dft", "known_error": "In our tests on 11 semiconductors with no atom heavier than tellurium, r²SCAN's split-off energies were typically 5% under the measured ones (in Carrier and Wei, arXiv:cond-mat/0403409), while its gaps are usually too narrow, and its spin splittings have had only one test against measurement (Sakano et al., arXiv:1205.3005)."}, "notes": ["The bands, and so the gap, were made self-consistent with spin–orbit coupling, with no atom moved.", "The remaining notes are on the crystal's structure and ground state.", "The gap in r²SCAN+rVV10 is typically 20 to 30% too narrow, by our tests.", "With spin–orbit coupling a gap in r²SCAN+rVV10 is usually too narrow, so it needn't be nearer the real one than the gap without."], "structure": {"cell": {"a": 4.897, "c": 7.964}, "sites": [["Rb", "1a", 0, 0, 0], ["Rb", "1b", 0.5, 0.5, 0.2972], ["Na", "2c", 0.5, 0, 0.6833], ["Te", "1a", 0, 0, 0.4509], ["S", "1b", 0.5, 0.5, 0.8704]], "relaxed_in": "r²SCAN+rVV10", "starting_structure": "a calculated one from the Open Quantum Materials Database"}, "values": {"r²SCAN_gap_without_the_coupling_eV": 2.57, "r²SCAN_gap_with_the_coupling_eV": 2.35, "valence_top_at": "Z", "conduction_bottom_at": "Γ", "valence_spin_splitting_meV": 0, "valence_spin_splitting_coefficient_α_eV_Å": "under 0.05", "conduction_spin_splitting_meV": 0, "conduction_spin_splitting_coefficient_α_eV_Å": "under 0.05"}, "ground_state": {"method": "r²SCAN+rVV10", "program": "dft", "energy_above_hull_meV_per_atom": 26, "magnetic_order": "none"}, "notes_on_the_results": {"notes": ["Without the coupling, neither edge is a threefold level that lies clear of the other bands, so no split-off energy is given.", "Spins at the valence edge: the band's two branches lie within 1 meV of each other. Near Z they have no splitting that is linear in k, or one with a coefficient under 0.05 eV Å.", "Spins at the conduction edge: the band's two branches lie within 1 meV of each other. Near Γ they have no splitting that is linear in k, or one with a coefficient under 0.05 eV Å. The fit gives about 0.008, which is too small to be resolved here."]}, "run_times": {"this_property": ["r²SCAN single point, 2 runs (6 atoms): 9 s (75 k-points) and 13 s (192 k-points) on 4 vCPUs (Intel Xeon).", "r²SCAN single point with band energies, 2 runs (6 atoms, 75 k-points): 11 s (bands at 11 k-points) and 22 s (bands at 59 k-points) on 4 vCPUs (Intel Xeon).", "r²SCAN+SOC single point with band energies (6 atoms, 75 k-points, with a search for the band edges over many further k-points): 26 s on 16 vCPUs (Intel Xeon).", "Together these used 11 vCPU-minutes."]}}